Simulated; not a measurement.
{"formula": "CsIClF", "space_group": "R3m", "property": "effective masses", "method": {"name": "r²SCAN+rVV10 without spin–orbit coupling or phonons, as the bare bands' conductivity masses, averaged over each edge's carriers at 300 K", "program": "The DFT code and BoltzTraP2 26.3.1", "known_error": "In our tests against HSE06 with spin–orbit coupling, r²SCAN's mean masses were 8% off for the electrons of 12 semiconductors and 13% off for the holes of nine, which were mostly too light."}, "notes": ["A carrier's mass is the harmonic mean over directions.", "The distance to the next band is the least at one k-point, among the states within 0.1 eV of the edge.", "Spin–orbit coupling on its heavy atoms can change the masses markedly.", "Coordinates of k are in the reciprocal axes of the conventional cell.", "The remaining notes are on the crystal's structure and ground state.", "The gap of a halide in r²SCAN+rVV10 is typically 25 to 35% too narrow, by our tests.", "With spin–orbit coupling a gap in r²SCAN+rVV10 is usually too narrow, so it needn't be nearer the real one than the gap without."], "structure": {"cell": {"a": 6.191, "c": 11.202}, "sites": [["Cs", "3a", 0, 0, 0], ["I", "3a", 0, 0, 0.4638], ["Cl", "3a", 0, 0, 0.69], ["F", "3a", 0, 0, 0.2762]], "relaxed_in": "r²SCAN+rVV10", "starting_structure": "a calculated one from the Open Quantum Materials Database"}, "values": {"electron_mass_mₑ": 1.3, "electron_masses_by_direction_mₑ": {"in the ab plane": 2.4, "along c": 0.65}, "electron_density_of_states_mass_mₑ": 2.2, "effective_density_of_conduction_states_at_300_K_per_cm3": 8e+19, "conduction_bottom_at": "near k = (0, 0, 0.61)", "distance_to_the_next_conduction_band_eV": 3.2, "hole_mass_mₑ": 2.1, "hole_masses_by_direction_mₑ": {"in the ab plane": 2.7, "along c": 1.4}, "hole_density_of_states_mass_mₑ": 5.7, "effective_density_of_valence_states_at_300_K_per_cm3": 3.5e+20, "valence_top_at": "zone-boundary point k = (0, 0.5, 1)", "distance_to_the_next_valence_band_eV": 0.0}, "ground_state": {"method": "r²SCAN+rVV10", "program": "dft", "energy_above_hull_meV_per_atom": 51, "magnetic_order": "none"}, "run_times": {"this_property": ["r²SCAN+rVV10 single point with band energies, 5 runs (4 atoms, 80 k-points): from 5 s (bands at 58 k-points) to 43 s (bands at 291 k-points) on 4 vCPUs, summing to 85 s.", "BoltzTraP2, band interpolation and Boltzmann transport (4 atoms, 3 bands, 564 irreducible k-points): 6 s on 4 vCPUs (AMD EPYC).", "Together these used 6.1 vCPU-minutes."]}}